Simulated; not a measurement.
{"material": "amorphous Al₄₂Y₃₃Hf₂₅ oxide", "nominal_atomic_percent": {"Al": 16.0, "Hf": 9.52, "O": 61.9, "Y": 12.57}, "how_its_cells_were_made": "The learned potential PET-MAD-S 1.6 cooled 6 melts of about 99 atoms (starting temperature 4100 to 4500 K) at 91 to 98 K/ps, with its pressure corrected to DFT's, to 45% of their starting temperature, and then to 300 K in a few ps. VASP, in r²SCAN+rVV10 without spin, then relaxed each glass's atoms and volume at 0 K. Springs kept the hot anions from pairing. So fast a quench leaves more disorder than a real glass has, and the composition may really crystallise or unmix.", "cell": "Number 2 of 6. One cell's values scatter about the glass's.", "atoms_in_the_cell": {"Al": 15, "Hf": 9, "O": 60, "Y": 13}, "structure": {"method": "A learned potential's quench, last relaxed in r²SCAN+rVV10 by our DFT code.", "cubic_cell_side_angstrom": 10.699, "positions_angstrom": {"Al": [[9.17, 8.54, 10.46], [5.42, 6.4, 10.38], [6.08, 6.5, 4.88], [0.95, 7.99, 8.49], [1.54, 0.91, 2.19], [6.83, 3.6, 0.24], [7.76, 3.75, 2.99], [1.43, 3.11, 8.08], [7.26, 2.29, 5.77], [2.68, 5.64, 9.41], [5.2, 0.32, 10.17], [3.18, 2.77, 10.55], [1.75, 3.73, 1.84], [5.41, 3.96, 4.66], [9.27, 2.24, 9.03]], "Hf": [[10.49, 9.12, 2.76], [9.99, 2.26, 3.81], [7.69, 7.35, 7.71], [8.09, 0.78, 1.09], [10.53, 7.86, 5.63], [2.96, 9.6, 4.56], [7.18, 10.49, 8.09], [0.16, 5.81, 2.97], [5.33, 8.93, 2.36]], "O": [[10.66, 0.49, 3.03], [1.17, 1.39, 8.18], [9.03, 9.54, 1.23], [7.65, 4.62, 1.43], [6.33, 6.26, 6.57], [3.58, 8.0, 2.59], [0.82, 6.74, 7.2], [0.57, 5.96, 4.93], [10.44, 3.59, 8.52], [9.36, 4.32, 3.75], [5.86, 7.16, 1.25], [0.25, 4.52, 1.3], [5.75, 4.7, 10.11], [3.52, 6.17, 8.0], [4.97, 10.06, 4.06], [6.95, 8.97, 6.72], [9.72, 1.26, 10.48], [0.23, 2.53, 5.58], [6.68, 2.7, 4.04], [4.7, 10.18, 0.94], [1.34, 10.02, 1.33], [8.85, 6.92, 0.33], [4.3, 1.74, 9.87], [8.94, 0.92, 7.93], [9.52, 9.49, 4.79], [8.57, 5.66, 8.39], [1.14, 6.44, 9.75], [7.01, 0.44, 10.12], [5.24, 10.11, 8.67], [6.01, 7.21, 8.99], [8.65, 2.31, 2.28], [0.19, 9.12, 7.21], [8.67, 1.29, 4.99], [3.66, 6.37, 0.06], [6.93, 10.52, 2.53], [2.95, 0.62, 3.19], [8.19, 3.5, 6.65], [1.81, 1.92, 0.68], [2.5, 8.78, 9.07], [8.25, 8.87, 8.99], [6.69, 5.15, 3.78], [4.5, 5.66, 4.66], [5.65, 3.38, 6.28], [2.15, 3.88, 6.67], [0.65, 7.43, 1.83], [1.26, 2.6, 3.1], [6.33, 2.21, 1.17], [2.09, 5.18, 2.96], [2.13, 0.27, 5.71], [3.43, 3.83, 1.23], [8.91, 6.87, 6.13], [2.4, 3.87, 9.4], [4.12, 3.13, 3.83], [1.22, 8.67, 4.18], [7.93, 3.24, 9.62], [6.53, 7.86, 3.83], [9.49, 7.33, 3.41], [6.61, 0.79, 6.42], [0.1, 8.8, 9.89], [3.49, 8.17, 5.87]], "Y": [[7.76, 6.67, 2.23], [10.54, 0.44, 6.41], [5.06, 1.38, 2.77], [2.2, 8.12, 0.57], [2.42, 2.32, 5.04], [9.88, 4.79, 6.48], [6.59, 4.42, 7.92], [0.88, 0.21, 9.94], [9.93, 5.24, 10.15], [7.33, 10.04, 4.78], [4.04, 5.67, 2.4], [2.64, 5.96, 6.02], [4.32, 8.3, 7.88]]}}, "density": {"method": "The volume that VASP's r²SCAN+rVV10 gave after the learned potential's quench.", "known_error": "It was 4% from the measured density (root mean square) in 45 oxide glasses and dense films.", "g_per_cm3": 5.59}, "thermal_conductivity": {"method": "Calculated by the harmonic theory of Allen and Feldman, in r²SCAN+rVV10 without spin, by our plane-wave PAW DFT code. That relaxed the cell's atoms again at its volume, to 0.003 eV/Å, and found its force constants by perturbation theory, at 500 eV and Γ. They were interpolated to 4×4×4 wavevectors, with the long-ranged forces of the Born charges. A mode's diffusivity sums its couplings to the others by the heat flux, and we gave that sum's delta function a Gaussian's standard deviation of 1.2 meV, which is four spacings of the lower half of the modes. The modes have Bose–Einstein statistics, and the structure is frozen at every temperature. Anharmonicity, the long free paths of sound waves, any electrons' heat and a film's interfaces are left out.", "known_error": "It usually reads low, and it failed its check on films. For about 55 bulk oxide glasses at room temperature, it gave a median 0.8 of the measured value, and 0.65 to 1.1 for eight in ten. About a quarter of those were measured as diffusivities, which we multiplied by our own heat capacities. For 19 oxide and nitride films the median was 0.8 too, but that range was 0.5 to 1.6, and it predicted the changes between one laboratory's films no better than assuming none. In–Zn and In–Ga–Zn oxides read 0.45 to 0.75, and no oxide of Hf or Zr could be checked. Other temperatures are nearly unchecked, and the cold values can be much lower still, as Si₃N₄'s was at 100 K.", "at_300_k_w_per_m_k": 0.888, "along_x_y_and_z_at_300_k_w_per_m_k": [0.804, 0.958, 0.901], "by_temperature_w_per_m_k": {"100 K": 0.417, "150 K": 0.592, "200 K": 0.723, "250 K": 0.819, "300 K": 0.888, "400 K": 0.976, "500 K": 1.03, "600 K": 1.06}}, "dielectric_response": {"method": "Perturbation theory in r²SCAN+rVV10 by our DFT code, on a shifted 2×2×2 mesh, with the ions' part from the harmonic modes at Γ. One soft mode can dominate that part in a cell.", "known_error": "These weren't themselves checked against measurements. In 356 oxide cells both constants were a median 2% above those of a method in VASP, whose static constant erred by about 25% against measured oxides. That one was 1.6 to 1.8 times too high for five of nine films with much La or Zr, and only 0.4 to 0.6 of the four highest measured constants, those of Nb₂O₅, SrTa₂O₆, LaLuO₃ and a bismuth borate.", "electronic_dielectric_constant": 3.57, "static_dielectric_constant": 14.9, "mean_born_charges_e": {"Al": 2.8, "Hf": 4.65, "O": -2.21, "Y": 3.74}}, "run_times": ["r²SCAN+rVV10 relaxation, perturbation theory with a field and Allen–Feldman sums in our DFT code (97 atoms): 518 s on 16 vCPUs (AMD EPYC)."]}